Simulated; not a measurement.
{"formula": "C16H12N2O8", "space_group": "P-1", "property": "point defect", "of": {"defect": "N vacancy", "site": ["N", "2i", 0.2288, 0.1885, 0.6306]}, "method": {"name": "r²SCAN+rVV10 supercell at one k-point, searched from several starting structures in PBEsol, corrected for its size, and set against HSE06's band edges", "program": "VASP 6.6.1, with our DFT code for the band edges and the permittivity, our DFT code for the search for higher spins, and pydefect 0.10.1 for the correction", "known_error": "Seven anion vacancies' levels were 0.6 eV from measured ones on average; formation energies were 0.5 eV off for Schottky and Frenkel pairs, nearly all in halides, and a like calculation of neutral oxygen vacancies was 0.8 eV off."}, "notes": ["Charges from +3 to −1 were calculated, in a supercell of 152 atoms whose images lie 10.2 Å apart. There, at one mean-value k-point, away from Γ, VASP relaxed 15 defect structures with PBEsol, and then, with r²SCAN+rVV10, the best at each charge that the defect held. A relaxation stops, often at its first step in the second functional, once it is predicted to gain under 4 meV more in the first or 8 meV in the second, and that gain is counted. One that runs out of steps may have up to 50 meV left. The size correction (after Kumagai and Oba) uses a static permittivity of 2.9 to 4.4 by axis. Of two sites it is on the one that is lowest at a charge of +1, by 0.43 eV in PBEsol. Its other charges were started only there, and on another site its levels may differ.", "The remaining notes are on the crystal's structure and ground state.", "In a crystal of molecules, the gap in r²SCAN+rVV10 was typically 35 to 45% narrower than by G₀W₀ in our tests."], "caution": "Some of these results are doubtful; see the notes after them.", "values": {"host_band_gap_eV": 3.24, "stable_charges": null, "transition_levels": [{"charges": "+1/0", "above_valence_band_eV": null, "below_conduction_band_eV": null}, {"charges": "0/-1", "above_valence_band_eV": null, "below_conduction_band_eV": null}], "formation_energy_with_fermi_level_at_valence_band_top_eV": {"+1": null, "0": 0.48, "-1": null}, "formation_energy_with_fermi_level_in_mid_gap_eV": null, "growth_for_these_energies": {"chemical_potentials_from_elements_at_0_K_eV": {"N": -0.61}, "in_equilibrium_with": ["the phases into which the crystal would decompose, in its place", "elemental C", "solid CO₂ from the Materials Project", "solid H₂O from the Materials Project", "solid NH₄HCO₃ from the Materials Project"]}, "unpaired_electrons": {"+1": null, "0": 1, "-1": null}}, "structure": {"cell": {"a": 8.009, "b": 9.905, "c": 10.643, "alpha": 109.5, "beta": 95.32, "gamma": 111.68}, "sites": [["C", "2i", 0.0116, 0.2828, 0.444], ["C", "2i", 0.0396, 0.1712, 0.6302], ["C", "2i", 0.0665, 0.7506, 0.7943], ["C", "2i", 0.0426, 0.8982, 0.2849], ["C", "2i", 0.0543, 0.7821, 0.4536], ["C", "2i", 0.1078, 0.7974, 0.6879], ["C", "2i", 0.0997, 0.3767, 0.2259], ["C", "2i", 0.139, 0.4185, 0.1068], ["C", "2i", 0.1739, 0.4163, 0.4631], ["C", "2i", 0.2208, 0.4602, 0.3558], ["C", "2i", 0.2228, 0.922, 0.2784], ["C", "2i", 0.2365, 0.8097, 0.4455], ["C", "2i", 0.3068, 0.1416, 0.0555], ["C", "2i", 0.3188, 0.875, 0.3579], ["C", "2i", 0.3169, 0.9986, 0.1908], ["C", "2i", 0.343, 0.5871, 0.0243], ["H", "2i", 0.0346, 0.0654, 0.7749], ["H", "2i", 0.1632, 0.8132, 0.8945], ["H", "2i", 0.2358, 0.8995, 0.7074], ["H", "2i", 0.198, 0.155, -0.0012], ["H", "2i", 0.2393, 0.6222, 0.9903], ["H", "2i", 0.3157, 0.7778, 0.5093], ["H", "2i", 0.3504, 0.5604, 0.3751], ["H", "2i", 0.3689, 0.0774, 0.9861], ["H", "2i", 0.343, 0.4882, 0.9393], ["H", "2i", 0.4144, 0.2565, 0.1268], ["H", "2i", 0.4579, 0.8895, 0.3511], ["H", "2i", 0.4789, 0.686, 0.0662], ["O", "2i", 0.0338, 0.3457, 0.993], ["O", "2i", 0.2169, 0.0548, 0.1336], ["O", "2i", 0.2496, 0.5005, 0.6999], ["O", "2i", 0.3112, 0.172, 0.7237], ["O", "2i", 0.2967, 0.2162, 0.5384], ["O", "2i", 0.3016, 0.5416, 0.1375], ["O", "2i", 0.4467, 0.6262, 0.6071], ["O", "2i", 0.4685, 0.0099, 0.1737], ["N", "2i", 0.2288, 0.1885, 0.6306], ["N", "2i", 0.2994, 0.5207, 0.5994]], "relaxed_in": "r²SCAN+rVV10", "starting_structure": "a measured one from the Crystallography Open Database"}, "ground_state": {"method": "r²SCAN+rVV10", "program": "our DFT code", "energy_above_hull_meV_per_atom": 406, "magnetic_order": "none"}, "notes_on_the_results": {"notes": ["Aligned by the mean electrostatic potential, HSE06's valence-band top lies 0.36 eV below r²SCAN+rVV10's, and its conduction-band bottom 0.43 eV above r²SCAN+rVV10's, whose gap is 2.45 eV with the supercell's settings. Unless it is said below, a deep level stays put while those edges move, so its depth changes by that edge's shift.", "At a charge of +1, one O atom nearby moves 1.0 Å towards the site, and then has 1 O at 1.32 Å and 1 C at 1.35 Å, while one other O atom moves 0.9 Å. At a charge of 0, with one unpaired electron and 70% of the atoms' spin on two O, one O atom nearby moves 1.0 Å, into the empty site, and then has 1 O at 1.34 Å and 1 C at 1.39 Å. At a charge of −1, one O atom nearby moves 1.1 Å, into the empty site, and then has 1 C at 1.34 Å and 1 O at 1.43 Å.", "By these energies the crystal can't form from H₂, N₂ and O₂ at 1000 K and 1 bar (−0.71 eV for H, −1.03 eV for N and −1.10 eV for O), so, of the growths that its competing phases allow, the one that needs the least of those gases is taken, whether or not it is the best. These energies put the crystal 406 meV per atom above its competing phases of other formulas, so it is taken as level with them, which narrows the chemical potentials' range or fixes them.", "Where a closed shell's last filled and first empty orbitals lay close in energy and were at least partly localised, our DFT code relaxed it in r²SCAN+rVV10 both without spin and as a triplet. For the charge of +1, where they lay 0.23 eV apart, the triplet puts a hole into the valence band, and so isn't counted as a state of the defect; its total energy is 0.14 eV higher than the closed shell's. With the true, wider gap the defect might hold such a triplet, so the spin at +1 is unsure in r²SCAN+rVV10. For the charge of −1, where they lay 0.08 eV apart, the triplet puts an electron into the conduction band, and so isn't counted as a state of the defect; its total energy is 0.29 eV higher than the closed shell's. No state with opposed spins and no net moment was sought.", "This method gives each carrier all of its band edge's move from r²SCAN to HSE06, or none of it, though a carrier may really take a part. Carriers that several atoms near the defect share are given none, which may leave the calculated state too low at a charge of +1. So the energy at a charge of +1 turns on that, and isn't settled. That leaves the list of stable charges and the level (+1/0) unsettled.", "These numbers aren't settled, and are only for information. With the Fermi level at the valence-band top, the formation energy came out at 0.37 eV at a charge of +1.", "No growth is in equilibrium with so unstable a crystal. Its own atoms' chemical potentials are on average 0.41 eV higher than those that are used, and one element's may be many times that, which would shift the formation energies, but not the levels.", "Only the nearest neighbours are listed, so longer bonds may be left out. HSE06 often makes so wide a gap too narrow, by a few tenths of an eV or, in the widest, by over 2 eV, so levels may lie further from one edge or both than is given, and one just inside the true gap may be missed. The edges' error also passes into the formation energies of charged states, and of those with a shallow or localised carrier.", "Separate calculations, on this crystal or similar ones, suggest that, at a charge of −1, the vacancy may have a lower structure than this search found. So the values that this is estimated to change most aren't given, and others may be off by some tenths of an eV. The other values and notes are for the structures that were found, which may persist behind a barrier that wasn't calculated.", "The remaining notes are on the crystal's structure and ground state.", "Its volume ends 5% smaller than in the measured structure from which it began. The calculation leaves out thermal and zero-point expansion."]}, "run_times": {"this_property": ["Our DFT code, r²SCAN single point, 2 runs (76 atoms): 18 s (18 k-points) and 54 s (60 k-points) on 16 vCPUs (Intel Xeon).", "Our DFT code, r²SCAN single point with band energies, 3 runs (76 atoms): from 26 s (36 k-points, bands at 4 k-points) to 76 s (18 k-points, bands at 70 k-points) on 16 vCPUs (Intel Xeon), summing to 2.5 min.", "Our DFT code, HSE06 single point with band energies (76 atoms, 12 k-points, bands at 4 k-points): 7.5 min on 32 vCPUs (Intel Xeon).", "Our DFT code, r²SCAN DFPT Γ-point phonons, permittivity and Born charges with their ground state (76 atoms, 36 k-points, further k-points of its own for the field's response): 13 min on 16 vCPUs (Intel Xeon).", "pydefect, finite-size charge corrections, 17 runs: 2 to 5 s each on 4 vCPUs, summing to 42 s.", "Our DFT code, r²SCAN+rVV10 relaxation of a supercell's atoms, to compare its spins, 4 runs (151 atoms, 1 k-point): from 3.2 min (4 steps) to 19 min (spin-polarised, 7 steps) on 4 vCPUs (Intel Xeon), summing to 36 min.", "Its runs, timed or not, include those on the perfect crystal, and any on an element, but not those behind its hull of competing phases."]}}